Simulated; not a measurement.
{"series": "Binding of L, with a charge of 0, to give V(III) with 1 × L, at a net charge of +3", "what_changes": "the ligand L", "about": "These values are gathered from the members' own records, and the series may have further members that aren't given here. A pair of members is compared in the methods that have both. The methods disagree on it if two put it in opposite orders, each by more than any stated margin, and it's otherwise too close to tell if one is within that margin. Signs are counted likewise. A percentage is null where the mean size is within the margin. Agreement between methods doesn't show that they're right.", "quantities": [{"quantity": "log₁₀ K of binding, with 12 outer waters", "methods_and_checks": ["Single points in def2-TZVPD and SMD water, with any CCSD(T) in a local approximation (DLPNO) and near its basis limit, on B3LYP-D4's structures and vibrations of the lowest forms that a learned potential proposed, at 25 °C. Any CCSD(T) has ωB97M-V's outer waters. All methods share their arrangements, which scatter by about 6 kJ/mol a solute, so small differences between members may be chance. Against 553 binding constants that were measured, or follow from measured constants, ωB97M-V's values with 12 outer waters were 2.5 powers of ten off on average (50% of their mean size), with a mean error of +1.8. The other methods' average misses were: PBE0-D3(BJ) 3.3, r²SCAN-D4 2.9, CCSD(T) 2.5 (on 131). Between like-charged cases that differ only in the ion or the ligand, the 2741 changes were off by 67% of their measured mean size, and 92% of the 1754 of a power of ten or more had the right sign. Within one oxidation state, the 2708 changes were off by 67% of their measured mean size, and 92% of the 1736 of a power of ten or more had the right sign. The check of ωB97M-V, whose marks were 2 powers of ten, 50% and 85%, was missed."], "members": [{"member": "ammonia, as NH₃", "note": "[V(H₂O)₆]³⁺ + NH₃ ⇌ [V(NH₃)(H₂O)₅]³⁺ + H₂O.", "ωB97M-V": 2.1, "PBE0-D3(BJ)": 2.7, "r²SCAN-D4": 2.3}, {"member": "hydroxylamine, as NH₂OH", "note": "[V(H₂O)₆]³⁺ + NH₂OH ⇌ [V(NH₂OH)(H₂O)₅]³⁺ + H₂O.", "ωB97M-V": 3.7, "PBE0-D3(BJ)": 4.5, "r²SCAN-D4": 4.9}], "agreement": {"margin": 0.5, "all methods": {"on_each_member's_sign": {"agree": 2, "disagree": 0}, "on_each_pair's_order": {"agree": 1, "disagree": 0}}, "PBE0-D3(BJ) against ωB97M-V": {"on_each_member's_sign": {"agree": 2, "disagree": 0}, "on_each_pair's_order": {"agree": 1, "disagree": 0}, "mean_difference": 0.7, "mean_absolute_difference_as_percent_of_the_mean_size": 24.1, "mean_absolute_difference_in_changes_between_members_as_percent_of_their_mean_size": 12.5}, "r²SCAN-D4 against ωB97M-V": {"on_each_member's_sign": {"agree": 2, "disagree": 0}, "on_each_pair's_order": {"agree": 1, "disagree": 0}, "mean_difference": 0.7, "mean_absolute_difference_as_percent_of_the_mean_size": 24.1, "mean_absolute_difference_in_changes_between_members_as_percent_of_their_mean_size": 62.5}}}, {"quantity": "log₁₀ K of binding, with no outer waters", "methods_and_checks": ["Single points in def2-TZVPD and SMD water, with any CCSD(T) in a local approximation (DLPNO) and near its basis limit, on B3LYP-D4's structures and vibrations of the lowest forms that a learned potential proposed, at 25 °C. Each species' form was chosen by ωB97M-V, allowing for outer waters, and so needn't be its lowest without them, or in another method. Against 553 binding constants that were measured, or follow from measured constants, ωB97M-V's values with no outer waters were 9.3 powers of ten off on average (185% of their mean size), with a mean error of +9.3. The other methods' average misses were: PBE0-D3(BJ) 10.0, r²SCAN-D4 10.1, LC-ωPBE-D3(BJ) 10.4, CCSD(T) 9.1 (on 188). Between like-charged cases that differ only in the ion or the ligand, the 2741 changes were off by 121% of their measured mean size, and 93% of the 1754 of a power of ten or more had the right sign. Within one oxidation state, the 2708 changes were off by 120% of their measured mean size, and 93% of the 1736 of a power of ten or more had the right sign. The check of ωB97M-V, whose marks were 2 powers of ten, 50% and 85%, was missed."], "members": [{"member": "ammonia, as NH₃", "note": "[V(H₂O)₆]³⁺ + NH₃ ⇌ [V(NH₃)(H₂O)₅]³⁺ + H₂O.", "ωB97M-V": 5.9, "PBE0-D3(BJ)": 6.8, "r²SCAN-D4": 6.2, "LC-ωPBE-D3(BJ)": 7.0}, {"member": "hydroxylamine, as NH₂OH", "note": "[V(H₂O)₆]³⁺ + NH₂OH ⇌ [V(NH₂OH)(H₂O)₅]³⁺ + H₂O.", "ωB97M-V": 8.0, "PBE0-D3(BJ)": 9.4, "r²SCAN-D4": 10.4, "LC-ωPBE-D3(BJ)": 8.9}], "agreement": {"margin": 0.5, "all methods": {"on_each_member's_sign": {"agree": 2, "disagree": 0}, "on_each_pair's_order": {"agree": 1, "disagree": 0}}, "PBE0-D3(BJ) against ωB97M-V": {"on_each_member's_sign": {"agree": 2, "disagree": 0}, "on_each_pair's_order": {"agree": 1, "disagree": 0}, "mean_difference": 1.15, "mean_absolute_difference_as_percent_of_the_mean_size": 16.5, "mean_absolute_difference_in_changes_between_members_as_percent_of_their_mean_size": 23.8}, "r²SCAN-D4 against ωB97M-V": {"on_each_member's_sign": {"agree": 2, "disagree": 0}, "on_each_pair's_order": {"agree": 1, "disagree": 0}, "mean_difference": 1.35, "mean_absolute_difference_as_percent_of_the_mean_size": 19.4, "mean_absolute_difference_in_changes_between_members_as_percent_of_their_mean_size": 100.0}, "LC-ωPBE-D3(BJ) against ωB97M-V": {"on_each_member's_sign": {"agree": 2, "disagree": 0}, "on_each_pair's_order": {"agree": 1, "disagree": 0}, "mean_difference": 1.0, "mean_absolute_difference_as_percent_of_the_mean_size": 14.4, "mean_absolute_difference_in_changes_between_members_as_percent_of_their_mean_size": 9.5}}}, {"quantity": "the product's shortest bond from the centre to that ligand, in Å", "methods_and_checks": ["B3LYP-D4 in C-PCM water, with no outer waters. Each species' form was chosen by ωB97M-V, allowing for outer waters, and so needn't be its lowest without them, or in another method."], "members": [{"member": "ammonia, as NH₃", "note": "In [V(NH₃)(H₂O)₅]³⁺.", "B3LYP-D4": 2.099}, {"member": "hydroxylamine, as NH₂OH", "note": "In [V(NH₂OH)(H₂O)₅]³⁺.", "B3LYP-D4": 1.882}]}]}